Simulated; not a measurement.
{"formula": "SrYAgF6", "space_group": "P-31c", "property": "electric field gradients and quadrupole couplings", "method": {"name": "r²SCAN", "program": "dft", "known_error": "In our tests on 74 crystals, 83 quadrupole couplings of various elements lay typically 10% from the measured ones, and within 25% four times in five, though small ones can be far off."}, "notes": ["The gradients are for atoms at rest. Vzz is the tensor's principal value of largest size. A coupling is the size of eQVzz/h, for the isotope's tabulated quadrupole moment Q (Stone, IAEA, INDC(NDS)-0833, 2021).", "The remaining notes are on the crystal's structure and ground state.", "r²SCAN puts Cu's and Ag's filled d levels too high, so such a compound's gap is typically 1 to 2 eV too narrow, and can close."], "values": {"sites": {"Ag": {"Vzz_1e21_V_per_m2": 2.17, "asymmetry": 0.0}, "Sr": {"Vzz_1e21_V_per_m2": 0.96, "asymmetry": 0.0, "Vzz_axis": "along c", "isotope": "87Sr", "quadrupole_coupling_size_MHz": 7.11, "highest_NQR_line_MHz": 1.18}, "Y": {"Vzz_1e21_V_per_m2": 2.47, "asymmetry": 0.0}, "F": {"Vzz_1e21_V_per_m2": -2.73, "asymmetry": 0.6}}}, "structure": {"cell": {"a": 5.956, "c": 10.329}, "sites": [["Ag", "2c", "1/3", "2/3", 0.25], ["Sr", "2b", 0, 0, 0], ["Y", "2d", "2/3", "1/3", 0.25], ["F", "12i", 0.0369, 0.3537, 0.6333]], "relaxed_in": "r²SCAN", "starting_structure": "a calculated one from the Alexandria database"}, "ground_state": {"method": "r²SCAN", "program": "dft", "energy_above_hull_meV_per_atom": 129, "magnetic_order": "none"}, "run_times": {"this_property": ["r²SCAN single point with electric field gradients (18 atoms, 150 k-points): 16 s on 4 vCPUs (AMD EPYC)."]}}